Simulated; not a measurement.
{"formula": "NiRhPtSn", "space_group": "F-43m", "property": "Mössbauer parameters", "of": {"nucleus": "119Sn"}, "method": {"name": "r²SCAN", "program": "dft", "known_error": "In our tests its isomer shifts missed 27 measured ones by 0.12 mm/s on average, and its splittings were typically a quarter off, and too large for tin(II)."}, "notes": ["The parameters are for atoms at rest. Velocities are for the γ ray of 23.87 keV.", "The hyperfine field rests on the calculated magnetic order, leaves out its orbital and dipolar parts, and isn't given as a value. At Sb in Pd₂MnSb it was 15% too large (Phys. Rev. C 13, OSTI 7362589).", "The isomer shift is against CaSnO₃ or SnO₂, from the density at the nucleus by a straight line that is fitted to the measured shifts of 27 sites. How well it ranks similar crystals hasn't been tested.", "The values leave out spin–orbit coupling.", "The remaining notes are on the crystal's structure and ground state.", "r²SCAN can give a metal moments that are too large, or that the real one lacks, and can choose the wrong order."], "caution": "The crystal's structure or ground state is in some doubt; see the notes after the results.", "values": {"sites": {"Sn": {"isomer_shift_mm_per_s": 1.22, "quadrupole_splitting_mm_per_s": 0, "contact_hyperfine_field_T": null}}}, "structure": {"cell": {"a": 6.198}, "sites": [["Ni", "4a", 0, 0, 0], ["Rh", "4c", 0.25, 0.25, 0.25], ["Pt", "4d", 0.75, 0.75, 0.75], ["Sn", "4b", 0.5, 0.5, 0.5]], "relaxed_in": "r²SCAN", "starting_structure": "a calculated one from the Alexandria database"}, "ground_state": {"method": "r²SCAN", "program": "dft", "energy_above_hull_meV_per_atom": 87, "magnetic_order": "ferromagnetic", "kind_of_order_is_decided_in_this_method": false}, "notes_on_the_results": {"notes": ["At Sn the calculation gives a contact hyperfine field of −6.3 T, counted as positive along the crystal's net spin moment.", "By Löwdin's projections, Sn's valence shell holds 1.33 s and 2.85 p electrons. These counts move charge from anions to cations, so they compare only between sites with like neighbours, and to about 0.03 electron. In a few test crystals an s electron was worth about +3.6 mm/s of shift, and a p electron −0.4.", "The remaining notes are on the crystal's structure and ground state.", "The magnetic order is undecided, since the lowest states are too close to rank with confidence."]}, "run_times": {"this_property": ["r²SCAN single point with electric field gradients (4 atoms, 26×26×26 k-mesh, spin-polarised): 58 s on 16 vCPUs (AMD EPYC).", "r²SCAN single point with electric field gradients (4 atoms, 19×19×19 k-mesh, spin-polarised): 99 s on 4 vCPUs (AMD EPYC).", "r²SCAN single point (4 atoms, 16×16×16 k-mesh, spin-polarised): 80 s on 4 vCPUs (AMD EPYC).", "Together these used 27 vCPU-minutes."]}}